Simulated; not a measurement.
{"step": "SiIOC(CH3)(CHC(CH3)(O))* → SiOC(CH3)(CHC(CH3)(O))* + I*", "face": "NiSi(111)", "about": "Part of a network of reactions for the thermal atomic layer deposition of NiSi on itself. The slab was cut from the crystal at rev-vdW-DF2's lattice (a = 5.156, b = 3.364, c = 5.600 Å), and is 8.2 Å thick, with its lowest 57% of atoms held and Ni and Si outermost. In rev-vdW-DF2 it had the lowest surface energy, by only 1 to 3%, of 39 endings of 9 low-index faces that aren't polar, each in its smallest cell, at chemical potentials midway between those of the film's equilibria with its two neighbouring solids. In rev-vdW-DF2's tests of this slab with Cl, CO and an adatom, a finer k-mesh than the energies' moved an energy of adsorption by up to 0.01 eV (0.8%), a wider cell (where the site was the same) by 0.009 eV (0.7%), and more held layers by 0.03 eV (2.3%), where the percentages are of those energies' mean size.", "method": "Plane-wave PAW DFT in our DFT code. rev-vdW-DF2 made the structures and vibrations, from starts that learned potentials proposed, and r²SCAN+rVV10, optB88-vdW and RPBE are single points on those structures. optB88-vdW is close kin to rev-vdW-DF2, so their agreement shows little, and RPBE has no dispersion, so it binds large fragments too weakly. A star marks what is adsorbed. Each fragment is alone in its cell on a clean face, where a film that grows is crowded and rough. Energies are electronic, with no zero-point energy unless they say so. The slab is Ni42Si48, with its lowest 51 atoms held, in a cell of 1.16 nm² by 25 Å, with a dipole correction. Its k-mesh is 2×2 shifted for structures and 3×3 shifted for energies, which are extrapolated from a Gaussian smearing of 0.2 eV. Each energy had a search for lower electronic states. rev-vdW-DF2's also tested for a magnet, and the other methods have spin only where it found one. Wavenumbers are with the slab held still, so by the reduced mass the stretch of a bond to one of its atoms is too low, by up to about half where that atom is much the lighter. Reactants and products are each at their lowest found, and apart, from runs that aren't among those timed here. Atoms count as bonded within 1.22 times the sum of their covalent radii plus 0.1 Å, and hollows of different stacking aren't told apart.", "search": "The learned potential PET-MAD began 18 scans and 40 guesses with the bonds half made, and refined the lowest, which it also tried at 24 other places. Another learned potential climbed from 32 copies of the lowest tops. DFT tried 3 of the lowest paths, and a lower one may exist. Moves between sites and conformers are taken to be faster than the step. One calculator jumped between all these structures, which is the likely cause of any warning on its trajectory's energy.", "known_errors": ["Against 15 barriers of small molecules on Ru, Rh, Ir and NiAl, derived from measurements (three are those of functionals that match molecular beams, one of them RPBE), the mean absolute error was 0.41 eV (46% of the mean size) in rev-vdW-DF2, 0.50 (55%) in r²SCAN+rVV10, 0.35 (39%) in optB88-vdW and 0.16 (18%) in RPBE. On average rev-vdW-DF2 put the 7 from the gas 0.56 eV (77%) too low, the 5 splittings on the surface 0.29 eV (31%) too low and the 3 recombinations 0.28 eV (22%) too high. In rev-vdW-DF2, 29 differences between them of over 0.2 eV (0.87 on average) were 58% off, and 86% had the right sign. So rev-vdW-DF2 missed our pass mark (0.2 eV and 25%, with differences under 50% off and 85% right in sign). RPBE met it. Trends between faces are barely tested. No measured case had a halogen, a precursor or a large ligand, or was on Mo or a silicide.", "A random 162 steps were searched again on PET-MAD alone, about three times as hard and from another seed. In rev-vdW-DF2 its top was over 0.1 eV lower (about 14% of a typical barrier) in 24, and that much higher in 11. Only 10 of the lower ones were converged saddles that lead to the products, and those were at most 0.5 eV lower.", "As a test of the program alone, VASP made r²SCAN+rVV10 single points on the same structures for 1099 steps of smaller fragments without spin. Its barriers differed from our DFT code's by a mean 0.004 eV (0.6% of their mean size), and by at most 0.03."], "outcome": "The top is a saddle that was converged on DFT's forces, with a negative curvature along its mode. DFT relaxations from its two sides gave the structures before and after it. Those could stop at 0.05 eV/Å, so either may be a shelf and no true minimum.", "top_above_the_reactants_eV": {"rev-vdW-DF2": 0.41, "r²SCAN+rVV10": 0.47, "optB88-vdW": 0.51, "RPBE": 0.51, "range": "0.10 eV, 21% of their mean size (0.10 eV without RPBE)"}, "reaction_energy_eV": {"rev-vdW-DF2": -0.38, "r²SCAN+rVV10": -0.43, "optB88-vdW": -0.4, "RPBE": -0.78, "range": "0.40 eV, 80% of their mean size (0.05 eV without RPBE)", "signs": "agree"}, "rates": {"about": "By transition-state theory, at kT/h over the highest in free energy of the top and the two sides, with no tunnelling, diffusion or count of equivalent paths. Where two fragments meet, a constant is per site, and is to be multiplied by both coverages. The adsorbate's atoms vibrate harmonically on a rigid slab, with imaginary modes and those under 50 cm⁻¹ raised to that, which understates the entropy of what is loosely bound.", "°C": [200, 300, 400], "forward": {"rev-vdW-DF2_zero_point_change_to_the_top_eV": -0.02, "rev-vdW-DF2_prefactor_over_the_top_at_300_°C_per_s": "4.1e+12", "log10_rate_constant_per_s": {"rev-vdW-DF2": [8.4, 9.2, 9.7], "r²SCAN+rVV10": [7.8, 8.6, 9.3], "optB88-vdW": [7.4, 8.3, 9.0], "RPBE": [7.3, 8.3, 8.9], "range": [1.1, 0.9, 0.8], "range_without_RPBE": [1.0, 0.9, 0.7]}}, "backward": {"rev-vdW-DF2_zero_point_change_to_the_top_eV": -0.03, "rev-vdW-DF2_prefactor_over_the_top_at_300_°C_per_s": "2.7e+11", "log10_rate_constant_per_s": {"rev-vdW-DF2": [3.4, 4.8, 5.8], "r²SCAN+rVV10": [2.2, 3.8, 4.9], "optB88-vdW": [2.1, 3.7, 4.8], "RPBE": [-2.1, 0.3, 1.9], "range": [5.5, 4.5, 3.9], "range_without_RPBE": [1.3, 1.1, 1.0]}}}, "in_rev-vdW-DF2": {"apart": {"SiIOC(CH3)(CHC(CH3)(O))*": "C to 1 Si (×3); O to 1 Si; Si to 2 Si", "SiOC(CH3)(CHC(CH3)(O))*": "C to 1 Si; O to 1 Si; Si to 1 Ni and 3 Si", "I*": "I to 1 Si"}, "along_the_path": {"before": {"eV_against_the_top_on_the_structures_mesh": -0.37, "parting_Si15–I16_Å": 2.49, "bonded": "C to 1 Si (×3); O to 1 Si; Si to 2 Si"}, "top": {"eV_against_the_top_on_the_structures_mesh": 0.0, "parting_Si15–I16_Å": 2.91, "bonded": "C to 1 Si (×3); O to 1 Si; Si to 1 Ni and 3 Si; I to 1 Si"}, "after": {"eV_against_the_top_on_the_structures_mesh": -0.37, "parting_Si15–I16_Å": 4.16, "bonded": "C to 1 Si (×3); O to 1 Si; Si to 2 Ni and 3 Si; I to 1 Si"}}, "at_the_top": {"bonds_to_the_slab_Å": {"C5–Si(s)": [1.98], "O6–Si(s)": [1.68], "C7–Si(s)": [1.97], "C9–Si(s)": [2.01], "Si15–Si(s)": [2.33, 2.48, 2.63], "Si15–Ni(s)": [2.65], "I16–Si(s)": [3.1]}, "own_bonds_Å": {"C1–C5": 1.52, "C5–O6": 1.47, "C5–C7": 1.56, "C7–C9": 1.56, "C9–C10": 1.52, "C9–O14": 1.46, "O14–Si15": 1.68, "Si15–I16": 2.91}, "bader_charge_e": -2.54, "bader_charges_e": {"C1": 0.03, "C5": -0.12, "O6": -1.29, "C7": -0.59, "C9": -0.09, "C10": 0.03, "O14": -1.28, "Si15": 1.0, "I16": -0.37}, "work_function_eV": {"clean": 4.92, "with_it": 5.0}, "d_band_centre_of_the_bonded_atoms_when_clean_eV": -2.02, "largest_move_of_a_slab_atom_Å": 0.47, "wavenumbers_cm-1": "61i 30 65 126 136 157 176 201 220 247 250 275 284 315 353 368 422 463 492 527 639 654 749 803 807 848 882 980 999 1032 1051 1086 1095 1109 1184 1340 1352 1406 1418 1432 1444 2894 2926 2939 2990 3003 3017 3058", "structure_Å": "C1 0.00 0.00 2.61; H2 0.30 1.06 2.53; H3 -1.09 -0.04 2.62; H4 0.39 -0.39 3.57; C5 0.61 -0.77 1.44; O6 2.02 -0.35 1.44; C7 0.58 -2.33 1.49; H8 1.24 -2.66 2.31; C9 -0.77 -3.09 1.63; C10 -1.82 -2.55 2.58; H11 -2.64 -3.27 2.65; H12 -1.39 -2.41 3.59; H13 -2.24 -1.60 2.24; O14 -0.45 -4.44 2.11; Si15 -0.80 -5.63 0.99; I16 -0.81 -7.95 2.75; Si(s) -0.25 -0.36 -0.29; Si(s) 2.78 0.03 0.00; Si(s) 1.45 -2.86 -0.20; Si(s) -1.45 -3.41 -0.24; Si(s) -2.05 -7.33 -0.31; Ni(s) -3.18 -5.28 -0.12; Si(s) 1.22 -6.17 -0.05; Si(s) -0.36 -9.07 -0.11"}}, "doubts": ["Some of these results are doubtful; see the notes after them."], "notes_on_the_results": {"doubts": ["SiOC(CH3)(CHC(CH3)(O))* moves an atom of the slab by 0.92 Å, so it doesn't simply lie on the face as that was cut."]}, "run_times": ["a search for a fragment's poses with the learned potential PET-MAD (106 atoms): 988 s on 16 vCPUs (AMD EPYC).", "a search for a step's saddles with the learned potential PET-MAD (106 atoms): 1,757 s on 16 vCPUs (Intel Xeon).", "rev-vdW-DF2 search for a saddle and its ends in our DFT code, with the learned potential PET-MAD choosing the steps (106 atoms): 1,783 s on 16 vCPUs (AMD EPYC).", "rev-vdW-DF2 relaxation of a slab in our DFT code (90 atoms): 40 s on 16 vCPUs (AMD EPYC).", "rev-vdW-DF2 single point on a slab in our DFT code, with a search for lower electronic states, 3 runs (90 to 106 atoms): 27 to 321 s each on 16 vCPUs (AMD EPYC).", "r²SCAN+rVV10 single point on a slab in our DFT code, with a search for lower electronic states, 2 runs (90 to 106 atoms): 126 to 150 s each on 16 vCPUs (AMD EPYC).", "optB88-vdW single point on a slab in our DFT code, with a search for lower electronic states, 2 runs (90 to 106 atoms): 44 to 185 s each on 16 vCPUs (AMD EPYC, Intel Xeon).", "RPBE single point on a slab in our DFT code, with a search for lower electronic states, 2 runs (90 to 106 atoms): 29 to 46 s each on 16 vCPUs (AMD EPYC).", "searches for saddles and their ends with a learned potential, and not DFT (106 atoms): 35 s on one shared H100.", "rev-vdW-DF2 force constants of an adsorbate by finite differences in our DFT code, 3 runs (106 atoms): 524 to 1,129 s each on 16 vCPUs (AMD EPYC, Intel Xeon)."]}